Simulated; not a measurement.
{"formula": "TlAgSnF6", "space_group": "P312", "property": "elastic stiffness", "method": {"name": "r²SCAN, from the stresses under strains of about 1% with the atoms relaxed, at 0 K", "program": "dft", "known_error": "In our tests of r²SCAN on semiconductors and insulators without moments, the bulk modulus was typically 6% from the measured one (167 crystals), and the shear modulus 4%, mostly too high (57)."}, "notes": ["The constants are the independent ones, in Voigt's notation, with x along a and y in the plane of a and b.", "The first three moduli are a polycrystal's, as Hill's means of Reuss's and Voigt's bounds, and they give the sound speeds and the Debye temperature. The hydrostatic bulk modulus is a single crystal's, in the limit of zero pressure. The minimum conductivity is Cahill's estimate of what vibrations alone would carry in the same solid fully disordered, at high temperature, and isn't the crystal's.", "An elastically stable crystal can still have unstable vibrations.", "The values leave out spin–orbit coupling.", "The remaining notes are on the crystal's structure and ground state.", "r²SCAN puts Cu's and Ag's filled d levels too high, so such a compound's gap is typically 1 to 2 eV too narrow, and can close.", "With spin–orbit coupling a gap in r²SCAN is usually too narrow, so it needn't be nearer the real one than the gap without."], "caution": "Some of these results are doubtful; see the notes after them.", "values": {"bulk_modulus_GPa": 24.5, "shear_modulus_GPa": 4.9, "young_modulus_GPa": 13.9, "poisson_ratio": 0.41, "elastically_stable": true, "elastic_constants_GPa": {"C11": 47.2, "C12": 41.7, "C13": 19.1, "C33": 18.7, "C44": 10.4, "C15": -3.3}, "density_g_per_cm3": 5.24, "hydrostatic_bulk_modulus_GPa": 18.7, "bulk_modulus_bounds_GPa": [18.7, 30.3], "shear_modulus_bounds_GPa": [2.9, 6.9], "universal_anisotropy_index": 7.4, "bulk_over_shear_modulus": 4.96, "young_moduli_along_x_y_z_GPa": [6.4, 6.4, 10.5], "linear_compressibilities_along_x_y_z_per_TPa": [-0.43, -0.43, 54.4], "longitudinal_sound_speed_km_per_s": 2.44, "transverse_sound_speed_km_per_s": 0.97, "mean_sound_speed_km_per_s": 1.1, "debye_temperature_K": 122, "minimum_lattice_thermal_conductivity_W_per_m_K": 0.34}, "structure": {"cell": {"a": 6.058, "c": 5.433}, "sites": [["Tl", "1a", 0, 0, 0], ["Ag", "1d", "1/3", "2/3", 0.5], ["Sn", "1f", "2/3", "1/3", 0.5], ["F", "6l", 0.4016, 0.0587, 0.7053]], "relaxed_in": "r²SCAN", "starting_structure": "a calculated one from the Alexandria database"}, "ground_state": {"method": "r²SCAN", "program": "dft", "energy_above_hull_meV_per_atom": 22, "magnetic_order": "none"}, "notes_on_the_results": {"notes": ["The crystal is so anisotropic that its polycrystal's moduli are only a rough guide."]}, "run_times": {"this_property": ["r²SCAN relaxation in a fixed cell for the elastic constants, 4 runs (9 atoms, 150 k-points): from 16 s to 50 s (both of those: 5 steps) on 16 vCPUs (Intel Xeon), summing to 1.7 min.", "r²SCAN relaxation in a fixed cell for the elastic constants (9 atoms, 150 k-points, 1 step): 12 s on 4 vCPUs (Intel Xeon).", "Together these used 28 vCPU-minutes."]}}